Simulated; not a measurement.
{"formula": "YScIn", "space_group": "I4mm", "property": "orbital make-up of the electronic states", "method": {"name": "r²SCAN, with Löwdin's projections of the states", "program": "our DFT code", "known_error": "In our tests on 61 crystals, our DFT code and VASP agreed within 0.05 eV on a centre and 1 point on a share nine times in ten, but another choice of orbitals often changes a share by 10 to 60% of itself, and typically moves a centre by 0.1 eV, or by 0.3 for an early metal's d and 0.7 for a metal's p."}, "notes": ["Our DFT code projects the states on free atoms' orbitals, made orthogonal by Löwdin's method, and our own script averages over energy, so counts and shares are approximate.", "A shell's centre is the mean energy of the middle 80% of its filled states, over all its element's atoms, and its marks are the means around their 10% and 90% points. Its count includes its share of the bonds, so a formally empty shell has one too.", "Energies are from the Fermi level, and states are counted down to −17 eV. A shell may have gaps between its marks, so its centre is a mean and needn't be a level. Weight in a distant band can pull a mark far out, and the centre too.", "Densities of states are of both spins, and are converged to about 5%, except beside narrow peaks and in dips. Those at the Fermi level are averaged over about 0.1 eV, so beside a steep edge they take in its tail.", "The rest of the states lies in shells that aren't named, such as most elements' outer s, or in no orbital, as between the atoms. Most metals' empty p shells aren't projected on, so their neighbours' counts and shares take in part of that weight.", "The d shells of Y and Sc are wide enough to take in part of the neighbours' states, so their weight in the filled states and at the Fermi level can be too high.", "These states are calculated without spin–orbit coupling, which would split In 5p.", "The remaining notes are on the crystal's structure and ground state.", "r²SCAN can give a metal moments that are too large, or that the real one lacks, and can choose the wrong order."], "caution": "The crystal's structure or ground state is in some doubt; see the notes after the results.", "structure": {"cell": {"a": 3.645, "c": 11.801}, "sites": [["Y", "2a", 0, 0, 0], ["Sc", "2a", 0, 0, 0.3104], ["In", "2a", 0, 0, 0.6718]], "relaxed_in": "r²SCAN", "starting_structure": "a calculated one from the Alexandria database"}, "values": {"filled_shells": {"Y 4d": {"electrons_per_atom": 2.1, "centre_eV": -1.44, "lower_mark_eV": -4.2, "upper_mark_eV": -0.4}, "Sc 3d": {"electrons_per_atom": 1.8, "centre_eV": -1.23, "lower_mark_eV": -3.6, "upper_mark_eV": -0.3}, "In 5s": {"electrons_per_atom": 1.2, "centre_eV": -5.81, "lower_mark_eV": -7.3, "upper_mark_eV": -2.9}, "In 5p": {"electrons_per_atom": 2.5, "centre_eV": -2.08, "lower_mark_eV": -4.8, "upper_mark_eV": -0.6}}, "states_at_the_fermi_level_per_eV_per_atom": 0.51, "mean_states_per_eV_per_atom_in_ranges_from_the_fermi_level": {"−1.5 to 0 eV": 0.81, "−0.3 to 0 eV": 0.55, "0 to 0.3 eV": 0.52, "0 to 1.5 eV": 1.13}, "shares_at_the_fermi_level_percent": {"Sc 3d": 39, "Y 4d": 37, "In 5p": 15, "In 5s": 1, "the rest": 8}, "states_at_the_fermi_level_per_eV_per_atom_of_its_element": {"Y 4d": 0.57, "Sc 3d": 0.6, "In 5s": 0.014, "In 5p": 0.23}}, "ground_state": {"method": "r²SCAN", "program": "our DFT code", "energy_above_hull_meV_per_atom": 99, "magnetic_order": "antiferromagnetic"}, "notes_on_the_results": {"notes": ["Within 1.5 eV of the Fermi level the density of states, per eV and atom and averaged over about 0.1 eV, is highest (1.80) at the upper end of that range. Within 1.5 eV of the Fermi level it is lowest (0.47) at −0.35 eV.", "The remaining notes are on the crystal's structure and ground state.", "The crystal's relaxation moved far from the starting structure.", "Another structure of this formula, one from Alexandria in space group P6_3/mmc, lies 81 meV per atom below the crystal."]}, "run_times": {"this_property": ["Our DFT code, r²SCAN single point with density of states (6 atoms, 300 k-points, 1,944-point k-mesh for the density of states, spin-polarised): 87 s on 16 vCPUs (Intel Xeon)."]}}